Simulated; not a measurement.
{"formula": "MnIn2CrO6", "space_group": "P1", "property": "magnetic ordering temperature, exchange couplings and magnons", "method": {"name": "r²SCAN+U (U = 1.7 eV on Mn and 1 eV on Cr) fit to collinear orders' energies, with a classical Monte Carlo", "program": "The DFT code and UppASD 6.0.2", "known_error": "On oxides and fluorides with a U it was mostly too low, and came within a quarter of the measured ordering temperature for 7 of 9 in our first test but only 1 of 11 in a second, where it gave 0.1 to 2 times the measured one, and it was far too high for a ferromagnetic iodide."}, "notes": ["The couplings are from the energies of collinear orders, with the relaxed crystal held. 28 runs were made, in cells of up to 20 atoms. The k-meshes have 36 to 100 points.", "The magnons are from linear spin-wave theory without anisotropy.", "The Curie–Weiss temperature is much rougher than an ordering temperature, and can have the wrong sign where couplings compete.", "A coupling's neighbours are the number of such pairs that an atom of its first site has, on average.", "With a U the couplings and magnons may still be too strong. Classical spins order too low, which can hide that in the temperature.", "The remaining notes are on the crystal's structure and ground state.", "In our tests on oxides, the gap in r²SCAN with a U missed measured ones by 0.5 eV on average, and was about as often too wide as too narrow.", "r²SCAN+U can choose the wrong magnetic order, or give one to a crystal that really has none."], "caution": "Some of these results are doubtful; see the notes after them.", "structure": {"cell": {"a": 5.188, "b": 5.301, "c": 5.442, "alpha": 62.46, "beta": 89.96, "gamma": 61.66}, "sites": [["Mn", "1a", 0, 0, 0], ["In", "1a", 0.2142, 0.5642, 0.6415], ["In", "1a", 0.721, 0.5556, 0.1481], ["Cr", "1a", 0.5043, 0.9905, 0.5088], ["O", "1a", 0.1333, 0.0825, 0.2853], ["O", "1a", 0.28, 0.0823, 0.7935], ["O", "1a", 0.3966, 0.4561, 0.3122], ["O", "1a", 0.6198, 0.5124, 0.7822], ["O", "1a", 0.7875, 0.8368, 0.2892], ["O", "1a", 0.881, 0.8354, 0.7958]], "relaxed_in": "r²SCAN+U (U = 1.7 eV on Mn and 1 eV on Cr)", "starting_structure": "a calculated one from the Alexandria database"}, "values": {"neel_temperature_K": 69, "mean_field_temperature_K": 106, "curie_weiss_temperature_K": 79, "model_keeps_the_order": true, "magnon_bandwidth_meV": 31, "fastest_magnon_speed_km_per_s": 2.0, "slowest_magnon_speed_km_per_s": 1.1, "mean_spins_with_what_they_induce_μB": {"Mn": 4.0, "Cr": 3.0}, "chief_couplings": [{"pair": "Mn–Cr", "distance_Å": 3.74, "neighbours": 1, "spins": "parallel", "J_meV": 6.6}, {"pair": "Mn–Cr", "distance_Å": 3.74, "neighbours": 1, "spins": "parallel", "J_meV": 3.9}, {"pair": "Mn–Cr", "distance_Å": 3.78, "neighbours": 1, "spins": "parallel", "J_meV": 8.5}, {"pair": "Mn–Cr", "distance_Å": 3.78, "neighbours": 1, "spins": "parallel", "J_meV": 5.8}, {"pair": "Mn–Cr", "distance_Å": 3.94, "neighbours": 1, "spins": "opposed", "J_meV": -1.5}, {"pair": "Mn–Cr", "distance_Å": 4.02, "neighbours": 1, "spins": "opposed", "J_meV": -2.0}, {"pair": "Cr–Cr", "distance_Å": 5.44, "neighbours": 2, "spins": "parallel", "J_meV": -0.5}, {"pair": "Mn–Mn", "distance_Å": 5.57, "neighbours": 2, "spins": "opposed", "J_meV": 0.37}]}, "ground_state": {"method": "r²SCAN+U", "program": "dft", "energy_above_hull_meV_per_atom": 63, "magnetic_order": "antiferromagnetic"}, "notes_on_the_results": {"notes": ["They are fitted to E = −Σ J e·e over pairs of unit vectors, so a positive J favours parallel spins. There are 16 couplings, out to 5.6 Å, which take in those of longer bonds. Of the couplings, 8 are too small to tell from none, and taken as none. The fit misses the energies by 0.23 meV per spin, where those energies span 28 meV per spin. With only 7 of the couplings it misses by 0.33, so the others may be standing in for something else, and the results are rough.", "All of one atom's couplings add up to: Mn +27.6, Cr +27.3 meV. In such a sum each counts as positive where it favours this order. In the model, parallel spins lie 3.2 meV per spin above this order, with the structure held.", "In the model this order is stable against every small turn, so no spiral, canting or other order lies lower.", "With the same couplings, quantum spins that all had one S would have mean-field and Curie–Weiss temperatures (S + 1)/S times as large as these classical ones. But the model's moments differ in size, and if the real spins do too, no such factor holds."]}, "run_times": {"this_property": ["r²SCAN+U single point, 26 runs (20 atoms, spin-polarised): from 11 s to 21 s (both of those: 48 k-points) on 16 vCPUs (AMD EPYC), summing to 6.5 min.", "r²SCAN+U single point, 2 runs (10 atoms, 100 k-points, spin-polarised): 28 to 29 s each on 4 vCPUs (AMD EPYC).", "UppASD, classical Heisenberg Monte Carlo temperature scan with the model's ground state and spin waves (4 spins and 16 couplings per cell, supercells of some thousands of spins): 26 s on 16 vCPUs (AMD EPYC).", "Together these used 1.9 vCPU-hours."]}}